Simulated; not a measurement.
{"film": "amorphous In–Ga–Zn oxide (In:Ga:Zn = 2:1:1)", "defect": "an oxygen vacancy", "method": "Plane-wave PAW DFT in VASP 6.6.1, with the potentials In_d, Ga_d_GW, Zn, O and H, at 450 eV, in a periodic amorphous cell of about 72 metal atoms, made self-consistent at the one k-point (¼, ¼, ¼). Each run begins with a rough one in PBEsol, which in a charged cell gives a BRMIX warning, as it starts from neutral atoms. Every run is a single point at a structure that r²SCAN relaxed in our DFT code, in a cell that a learned potential had quenched. A defect's structure is a minimum from a search about one site. It needn't be the lowest there, nor its charge the stable one. The cell has one defect for about 100 O, and a uniform background cancels any charge. Its O are matched to the perfect film's by the least movement, which also names any vacant site, and a distance from the defect is from the nearest of that site and its H. r²SCAN and LAK are meta-GGAs, and HSE06 is a screened hybrid. A shift is a core electron's binding energy, as XPS sees it, less its element's mean in the perfect cell. An initial-state shift has no hole, and is that of the depth of r²SCAN's 1s level, for the metals too. A shift with the hole comes from the cost in total energy of taking an electron from one atom's O 1s, In 3d, Ga 2p or Zn 2p shell and out of the cell, while the valence electrons relax, without spin, and the atoms and the other core electrons are held. That cost less the 1s level's depth is set against its mean over eight O, or two atoms of that metal, drawn at random from the perfect cell, and the difference is added to the initial-state shift. A defect's cell is aligned with the perfect one on the levels of the half of the atoms that lie furthest from the defect. The atoms described are any hydroxyl's O, the nearest metal to any H on metal and, where electrons are trapped, the nearby metal or pair of metals whose spheres gain most s electrons in r²SCAN. Beside an H, those must also match the metals that hold the electrons in our DFT code. If that leaves no O or no metal, the most changed one is added, which is that within 4 Å whose 1s level the defect moves most, up or down. In, Ga and Zn count as bonded to O within 2.65, 2.35 and 2.5 Å, and to H within 2.45, 2.2 and 2.25, and H to O within 1.3.", "film's_making": "The film is modelled by 8 cubic, periodic and stoichiometric cells of 171 atoms, with no surface and no hydrogen of their own. A learned potential cooled each from a melt, at 10 K/ps from 1,900 to 700 K, at no pressure. r²SCAN relaxed the cells to zero pressure, though a cube keeps a shear stress of about 1 GPa, and aged them: it put a vacancy (neutral, and +2) or a proton at each O, or a hydride beside each metal atom, relaxed, undid that and relaxed again, and kept any form that was over 0.04 eV lower with no O–O or metal–metal bond. A wider search can still find lower ones. A sputtered or ALD film isn't made so, and its structure may differ.", "known_errors": "An initial-state shift can have the wrong sign beside a defect: in our first 450 or so defects, r²SCAN's hole added 0.4 to 1.0 eV at a hydroxyl, and took 0.3 to 1.0 eV from a metal with trapped electrons, 0.2 ± 0.1 from a hydride's metal and 0.1 ± 0.2 from an O beside a vacancy. Beside a charged defect that was alone, with no free carriers, the shifts would be roughly 0.2 eV higher for each positive charge and lower for each negative one, which can be 100% of them, and that isn't added. The few drawn atoms leave the zero of the shifts with a hole unsure by about 0.04 eV, or 8% of a shift of 0.5 eV. In five defects' cells, a cutoff of 600 eV or four k-points moved r²SCAN's shifts by at most 0.01 eV, or 2% of their mean size. Between gases, such shifts were within about 5% of those of PySCF with all electrons, though each metal had only two or three gases. No larger cell was tried, and no second code has repeated a film.", "lab_check": "Against hydroxyls' measured O 1s shifts in eight crystalline hydroxides and oxyhydroxides, r²SCAN's were 14% (0.16 eV) off on average, mostly too small, which passes our bar of 25%. LAK's and HSE06's were 12% off. In amorphous InGaZnO₄, ZnGa₂O₄ and ZnAl₂O₄, seven separations of O 1s from a metal's line, less the same in that metal's own oxide, were 92% (0.23 eV) off in r²SCAN, which misses that bar, though the sources themselves scatter by 0.1 to 0.3 eV. The shifts of metal–metal bonds in GaSe and InSe had the right sign and were 33% too small, but are too few for a test. No shift at a vacancy or a hydride was checked.", "series": "XPS shifts: oxygen vacancies in amorphous In–Ga–Zn oxide (In:Ga:Zn = 2:1:1)", "cell": {"name": "cell 5, site 146", "atoms_with_no_defect": "In36 Ga18 Zn18 O99", "side_Å": 13.19, "film's_density_g/cm³": 6.1}, "charge": "0", "metals_about_the_vacant_site_in_the_perfect_film": "InGaZn", "atoms_within_4_Å_of_the_defect_or_described_below,_by_their_numbers_in_this_cell,_xyz_in_Å": "the vacant site: 0.00 0.00 0.00; Ga 42: -0.79 -1.02 0.61; In 11: -0.70 1.53 -0.72; Zn 54: 1.96 0.18 0.46; O 161: 1.55 2.02 -0.16; O 98: 1.81 -1.86 0.58; O 147: -0.86 -2.69 -0.41; O 153: -0.41 -1.63 2.35; O 135: -2.69 -0.91 0.74; O 104: -0.79 2.74 1.01; O 75: -2.42 0.86 -1.98; O 113: 0.29 2.13 -2.58; In 32: 1.05 -3.36 -0.77; O 152: 2.67 0.38 2.43; O 119: 2.24 -0.52 -2.90; O 164: 3.71 -0.24 -0.29; In 14: 0.93 -0.63 3.59; In 29: -3.72 -0.52 -1.08", "about_this_form": ["In r²SCAN this form's highest filled level lies 0.3 to 0.7 eV under the conduction edge. "], "atoms": [{"line": "O 1s of atom 161", "is": "the most changed O within 4 Å", "neighbours_(and_how_many_O_each_metal_has)": "Ga at 1.93 Å (5 O), Zn at 1.98 Å (4 O), In at 2.25 Å (5 O), In at 2.37 Å (5 O)", "from_the_defect_Å": 2.55, "in_the_perfect_film": "Ga at 1.89 Å (5 O), Zn at 2.10 Å (5 O), In at 2.16 Å (5 O), In at 2.37 Å (6 O)", "moved_from_there_Å": 0.2, "initial-state_shift_in_r²SCAN_eV": -0.1, "of_which_the_change_from_the_perfect_film_eV": 0.36, "shift_with_the_hole_eV": {"r²SCAN": -0.35, "LAK": -0.4, "HSE06": -0.4}}, {"line": "Ga 2p of atom 42", "is": "a metal with a share of the trapped electrons", "neighbours": "O at 1.89, 1.90 and 1.96 Å; nearest metal In at 2.87 Å", "from_the_defect_Å": 1.43, "in_the_perfect_film": "O at 1.79, 1.83, 1.85 and 1.89 Å; nearest metal Zn at 3.06 Å", "moved_from_there_Å": 0.38, "s_electrons_gained_in_r²SCAN": 0.09, "initial-state_shift_in_r²SCAN_eV": 0.07, "of_which_the_change_from_the_perfect_film_eV": 0.37, "shift_with_the_hole_eV": {"r²SCAN": -0.53, "LAK": -0.55, "HSE06": -0.55}}, {"line": "In 3d of atom 11", "is": "a metal with a share of the trapped electrons", "neighbours": "O at 2.11, 2.20, 2.23, 2.37 and 2.41 Å; nearest metal Ga at 2.87 Å", "from_the_defect_Å": 1.83, "in_the_perfect_film": "O at 2.08, 2.09, 2.15, 2.21, 2.27 and 2.37 Å; nearest metal Ga at 3.04 Å", "moved_from_there_Å": 0.28, "s_electrons_gained_in_r²SCAN": 0.06, "initial-state_shift_in_r²SCAN_eV": 0.06, "of_which_the_change_from_the_perfect_film_eV": 0.57, "shift_with_the_hole_eV": {"r²SCAN": -0.43, "LAK": -0.47, "HSE06": -0.49}}], "other_atoms_within_4_Å": {"columns": "the atom (and its neighbours), its distance from the defect in Å, its initial-state shift in r²SCAN, and the change in that from the perfect film, in eV", "rows": ["Zn 54 (4 O, was 5 O) 2.02 0.46 0.74", "O 98 (InGaZn, was In2GaZn) 2.66 0.03 0.31", "O 147 (InGa2) 2.85 0.15 -0.15", "O 153 (InGaZn) 2.89 -0.17 -0.11", "O 135 (In2GaZn) 2.94 0.04 -0.16", "O 104 (In3) 3.02 -0.75 0.09", "O 75 (In2Ga) 3.24 -0.28 -0.04", "O 113 (In2GaZn) 3.36 -0.10 0.13", "In 32 (5 O) 3.60 -0.05 0.09", "O 152 (In3Zn) 3.63 0.55 0.04", "O 119 (InGaZn) 3.70 -0.23 0.04", "O 164 (In2Zn) 3.73 -0.17 0.05", "In 14 (5 O) 3.77 -0.05 -0.01", "In 29 (6 O) 3.91 -0.31 -0.10"]}, "initial-state_shifts_in_r²SCAN_of_the_cell's_98_O": {"mean_change_from_the_perfect_film_of_the_11_within_4_Å_eV": 0.05, "greatest_eV": {"here": 0.81, "at_the_same_sites_in_the_perfect_film": 0.77}, "number_over_+0.8_eV": {"here": 1, "at_the_same_sites_in_the_perfect_film": 0}}, "mean_seconds_for_one_hole_on_16_vCPUs,_with_the_last_two_starting_from_r²SCAN's_orbitals": {"the start in PBEsol": 253, "r²SCAN": 388, "LAK": 463, "HSE06": 2321}, "run_times": ["r²SCAN ground state, with core levels and field gradients, in VASP, 2 runs (170 to 171 atoms): 761 to 950 s each on 16 vCPUs (AMD EPYC).", "single points with a core hole in r²SCAN, then LAK, then HSE06, in VASP, 3 runs (170 atoms): 2,670 to 4,520 s each on 16 vCPUs (AMD EPYC, Intel Xeon).", "LAK ground state, with core levels and field gradients, in VASP (170 atoms): 902 s on 16 vCPUs (Intel Xeon).", "HSE06 ground state, with core levels and field gradients, in VASP (170 atoms): 3,403 s on 16 vCPUs (AMD EPYC)."]}